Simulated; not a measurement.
{"property": "migration barrier of a dopant or an impurity", "host": "Al2O3", "host_structure": "θ-phase", "guest": "Ge", "defect": "interstitial Ge", "charge": 0, "unpaired_electrons": 0, "choice_of_charge": "A rough first look in r²SCAN tried the charges +4, +2 and 0. This one was taken as the lowest of those over part of the gap. It needn't be the stable one at a given Fermi level.", "definition": "The highest point of the lowest path that was found on which the guest can travel without end in at least one direction, counted from the defect's lowest form (a form is a relaxed local minimum), at a fixed charge and spin. As for diffusion in equilibrium, the path needn't pass through that form, though a guest that starts there has to get out of it first. The guest may take a host atom's site while that atom stays beside it (within 3.3 Å for the lowest form, unless the path has a lower one, and about 4.7 Å on the way, or 0.3 Å more in the larger cell). It leaves out the energy to form the defect, and any trapping at others.", "method": "Plane-wave PAW DFT in our DFT code, on the host's r²SCAN lattice, with the supercell fixed and all atoms free. Forms were relaxed from many starts and joined by climbing-image elastic bands, in r²SCAN at 420 eV, in 100 sites with one mean-value k-point. The search then went on from its low forms and hops in 240 sites with the Γ point. In all it took 96 relaxations and 64 bands in r²SCAN. r²SCAN's barrier is from single points on the deciding structures, at 520 eV with one mean-value k-point. HSE06's adds to each of those the change from r²SCAN to HSE06 in the 100-site cell, where both relaxed the forms and the bands. HSE06 had no search of its own. The barrier has no spin polarisation. Single points at 420 eV, with the searches' k-points, then tested the lowest form and the highest saddle against r²SCAN's triplet and, if that lay under 2.5 eV above, against a start with opposite spins. Warnings about magnetism can come from those. There is no zero-point, thermal, spin–orbit or added dispersion term.", "known_errors": "Against measured barriers of interstitials, r²SCAN missed 13 in covalent semiconductors, mostly silicon, by 0.11 eV on average (at worst 0.75 too low); 5 of H, Li and He in TiO₂, SnO₂ and In₂O₃ by 0.42 eV on average (at worst 1.15 too low); and 10 loosely measured ones, most in nitrides, by 0.43 eV on average (at worst 1.15 too low). HSE06 did about as well. None was of a halogen or in HfO₂, ZrO₂ or Al₂O₃, and a measured barrier can include trapping or be along a harder direction. The search can miss a lower form or path. A second one, with other random starts and twice the effort, moved 3 of 97 barriers by over 0.1 eV. VASP, on the same structures, came within 0.02 eV of 18 r²SCAN barriers of closed-shell defects in hosts with a gap, on average, and 0.11 at worst.", "migration_barrier_eV": {"r2SCAN": 0.4, "HSE06": 0.42}, "r2SCAN_barrier_is_for_travel": "along [0 1 0]", "directions": {"about": "These are r²SCAN's as relaxed, and those by extent count from form A. Directions and planes are in the conventional cell, and stand for their equivalents, which together may span more dimensions than one path does. All but the lowest had a lighter search, and so are upper bounds.", "r2SCAN_barriers_by_extent_of_travel_eV": {"along [0 1 0]": 0.4, "within the (1 0 0) plane": 3.03}}, "path": {"about": "Structures and energies here are r²SCAN's as relaxed, before the final single points, and energies count from form A. A letter stands for all of a form's copies by symmetry, and a hop may be taken either way. Up to five of the lowest forms are listed, with those on the path. Other atoms than those named may lie well off their sites.", "forms": {"A": {"r2SCAN_energy_eV": 0.0, "is": "Ge between the sites. Nearest to the guest are 1 O at 1.83 Å, 2 O at 2.22 Å and 1 Al at 2.29 Å."}, "B": {"r2SCAN_energy_eV": 0.89, "is": "Ge between the sites, with a displaced O atom 1.8 Å from it. Nearest to the guest are 1 O at 1.81 Å and 1 O at 2.11 Å."}, "C": {"r2SCAN_energy_eV": 1.42, "is": "Ge between the sites, with a displaced Al atom 2.3 Å from it. Nearest to the guest are 3 O at 1.94 to 2.09 Å and 1 Al at 2.29 Å."}, "D": {"r2SCAN_energy_eV": 1.63, "is": "Ge 0.9 Å from a site of Al, with a displaced Al atom 2.2 Å from it. Nearest to the guest are 2 O at 1.90 Å and 1 Al at 2.25 Å."}, "E": {"r2SCAN_energy_eV": 1.64, "is": "Ge 0.9 Å from a site of Al, with a displaced Al atom 2.3 Å from it. Nearest to the guest are 2 O at 1.91 to 1.92 Å, 1 Al at 2.27 Å and 1 O at 2.34 Å."}}, "hops": [{"hop": 1, "between": ["A", "A"], "largest_moves": "Ge by 1.5 Å", "r2SCAN_energies_along_it_eV": [0.0, 0.17, 0.4, 0.17, 0.0], "is_the_highest": true}], "a_sequence_of_hops_that_repeats": [1], "at_the_highest_saddle": "Nearest to the guest are 2 O at 1.98 Å and 2 Al at 2.27 Å."}, "r2SCAN_as_relaxed_by_sites_in_the_supercell_eV": {"100": 0.28, "240": 0.4, "100, for the larger cell's form and saddle": 0.28}, "structures": {"about": "The cells are the host's r²SCAN ones. The atoms are those within 4.5 Å of the guest, in Å from it, as r²SCAN relaxed them. The saddle needn't lie beside the lowest form.", "space_group": "C2/m (12)", "conventional_cell_ang": [[11.807, 0.0, 0.0], [0.0, 2.909, 0.0], [-1.365, 0.0, 5.451]], "supercell_ang": [[2.729, 8.728, -10.903], [2.729, -8.728, -10.903], [-13.171, 0.0, 5.451]], "lowest_form": ["Ge 0.00 0.00 0.00", "O -1.59 -0.01 0.90", "O 1.49 1.47 -0.75", "O 1.48 -1.48 -0.75", "Al -1.54 0.00 -1.69", "Al 1.72 1.36 1.09", "Al 1.72 -1.37 1.09", "Al 1.79 -0.01 -2.01", "O -0.12 -0.01 -2.77", "O 0.40 1.49 2.39", "O 0.40 -1.50 2.39", "Al -1.54 1.51 1.87", "Al -1.54 -1.52 1.87", "O -1.11 2.84 0.56", "O -1.11 -2.86 0.56", "O 2.79 -0.01 1.40", "O -2.46 1.47 -1.56", "O -2.45 -1.48 -1.56", "Al -1.46 2.87 -1.17", "Al -1.46 -2.88 -1.17", "O -1.58 -0.01 3.26", "Al 0.25 -0.01 3.74", "O -0.17 2.88 -2.44", "O -0.17 -2.89 -2.44", "Al 1.68 2.93 -1.85", "Al 1.68 -2.95 -1.85", "O 3.56 -0.01 -1.52", "O -3.34 1.53 1.45", "O -3.34 -1.55 1.45", "O 1.86 1.46 -3.25", "O 1.86 -1.47 -3.25", "O 2.65 2.86 1.34", "O 2.65 -2.87 1.34", "Al 0.03 1.43 -3.95", "Al 0.03 -1.44 -3.95", "Al -4.10 -0.01 1.06"], "highest_saddle": ["Ge 0.00 0.00 0.00", "O 1.66 -0.80 -0.73", "O -1.66 0.80 0.73", "Al -1.70 0.68 -1.34", "Al 1.70 -0.68 1.34", "O 1.21 2.09 -0.65", "O -1.22 -2.09 0.65", "Al 1.69 0.74 -1.94", "Al -1.69 -0.74 1.94", "O -0.33 0.79 -2.58", "O 0.32 -0.79 2.59", "Al 1.56 2.08 1.11", "Al -1.57 -2.08 -1.11", "O 2.67 0.76 1.50", "O -2.67 -0.76 -1.50", "O -0.26 -2.16 -2.38", "O 0.26 2.16 2.38", "Al 1.62 -2.25 -1.81", "Al -1.62 2.25 1.81", "O 2.56 -2.19 1.46", "O -2.56 2.19 -1.46", "O 1.72 -0.70 -3.20", "O -1.72 0.70 3.20", "O 3.46 0.76 -1.47", "O -3.46 -0.76 1.48", "Al -0.13 -0.70 -3.80", "Al 0.13 0.70 3.81", "O 1.24 -3.63 -0.60", "O -1.24 3.63 0.60", "Al 1.61 -3.63 1.12", "Al -1.61 3.63 -1.12", "O 1.72 2.20 -3.15", "O -1.72 -2.20 3.15", "Al 1.52 3.63 -1.75", "Al -1.52 -3.63 1.76", "O -0.31 3.63 -2.37", "O 0.31 -3.63 2.37", "O 3.46 -2.25 -1.49", "O -3.46 2.25 1.49", "Al -0.16 2.18 -3.81", "Al 0.16 -2.18 3.81", "Al 4.28 -0.75 -1.11", "Al -4.28 0.75 1.11"]}, "warnings_in_any_run_including_those_set_aside": {"cutoff_below_recommended": "The cutoff of 420 eV is below the recommended 500 eV.", "barrier_in_doubt": "The path is highest at an end point, so it has no barrier, to the accuracy of force_tolerance.", "neb_end_point": "The first end point is at least 0.575 eV higher than another geometry on the same side of the energy maximum, so the barrier from this end point is underestimated.", "lost_moment": "An atom or the cell lost its initial magnetic moment."}, "run_times": ["a first look at one charge, with several r²SCAN relaxations side by side, in our DFT code (101 atoms): 174 s on 16 vCPUs (AMD EPYC).", "a stretch of the search, which is many r²SCAN relaxations and elastic bands, in our DFT code, 2 runs (101 to 241 atoms): 1,614 to 4,604 s each on 16 vCPUs (AMD EPYC).", "r²SCAN single point, in our DFT code, 2 runs (101 atoms): 14 to 15 s each on 16 vCPUs (AMD EPYC).", "r²SCAN single point, at the higher cutoff and on the finer mesh, in our DFT code, 2 runs (241 atoms): 35 to 40 s each on 16 vCPUs (AMD EPYC).", "relaxations in r²SCAN and then in HSE06, in our DFT code (101 atoms): 65 s on 16 vCPUs (AMD EPYC).", "elastic bands in r²SCAN and then in HSE06, with their ends' relaxations, in our DFT code (101 atoms): 258 s on 16 vCPUs (AMD EPYC).", "HSE06 single point, in our DFT code (101 atoms): 47 s on 16 vCPUs (AMD EPYC).", "r²SCAN single points that test a closed shell against spin-polarised states, in our DFT code (241 atoms): 164 s on 16 vCPUs (AMD EPYC).", "r²SCAN and HSE06 single points that test a closed shell against spin-polarised states, in our DFT code, 2 runs (101 atoms): 212 to 264 s each on 16 vCPUs (AMD EPYC)."]}